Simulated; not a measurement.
{"formula": "KNaPbF6", "space_group": "P-31c", "property": "orbital make-up of the electronic states", "method": {"name": "r²SCAN, with Löwdin's projections of the states", "program": "our DFT code", "known_error": "In our tests on 61 crystals, our DFT code and VASP agreed within 0.05 eV on a centre and 1 point on a share nine times in ten, but another choice of orbitals often changes a share by 10 to 60% of itself, and typically moves a centre by 0.1 eV, or by 0.3 for an early metal's d and 0.7 for a metal's p."}, "notes": ["Our DFT code projects the states on free atoms' orbitals, made orthogonal by Löwdin's method, and our own script averages over energy, so counts and shares are approximate.", "A shell's centre is the mean energy of the middle 80% of its filled states, over all its element's atoms, and its marks are the means around their 10% and 90% points. Its count includes its share of the bonds, so a formally empty shell has one too.", "What a shell has below the lowest energy that is counted, as in the 2s bands of N, O and F, is left out, so its count can be short.", "Energies are from the valence-band top, and states are counted down to −12 eV, or −17 for K 3p and Pb 6s. A shell may have gaps between its marks, so its centre is a mean and needn't be a level. Weight in a distant band can pull a mark far out, and the centre too.", "The shares of the highest filled and the lowest empty state are means over any states that are degenerate with them. Those within 0.3 eV can differ, since a flatter band nearby can outweigh that state.", "The rest of the states lies in shells that aren't named, such as most elements' outer s, or in no orbital, as between the atoms. Most metals' empty p shells aren't projected on, so their neighbours' counts and shares take in part of that weight.", "These states are calculated without spin–orbit coupling, which would split Pb 6p.", "The remaining notes are on the crystal's structure and ground state.", "The gap of a halide in r²SCAN is typically 25 to 35% too narrow, by our tests."], "caution": "The crystal's structure or ground state is in some doubt; see the notes after the results.", "structure": {"cell": {"a": 5.865, "c": 10.874}, "sites": [["K", "2b", 0, 0, 0], ["Na", "2c", "1/3", "2/3", 0.25], ["Pb", "2d", "2/3", "1/3", 0.25], ["F", "12i", 0.0282, 0.3814, 0.6447]], "relaxed_in": "r²SCAN", "starting_structure": "a calculated one from the Alexandria database"}, "values": {"filled_shells": {"K 3p": {"electrons_per_atom": 6.0, "centre_eV": -8.47, "lower_mark_eV": -8.5, "upper_mark_eV": -8.5}, "Pb 6s": {"electrons_per_atom": 0.8, "centre_eV": -5.27, "lower_mark_eV": -5.3, "upper_mark_eV": -5.2}, "Pb 6p": {"electrons_per_atom": 0.7, "centre_eV": -2.1, "lower_mark_eV": -2.2, "upper_mark_eV": -1.5}, "F 2p": {"electrons_per_atom": 5.6, "centre_eV": -0.68, "lower_mark_eV": -2.3, "upper_mark_eV": -0.1}}, "shares_within_0.3_eV_of_the_valence_band_top_percent": {"F 2p": 98, "the rest": 2}, "shares_within_0.3_eV_of_the_conduction_band_bottom_percent": {"F 2p": 39, "Pb 6s": 38, "the rest": 23}, "shares_of_the_highest_filled_state_percent": {"F 2p": 98, "the rest": 2}, "shares_of_the_lowest_empty_state_percent": {"F 2p": 35, "Pb 6s": 34, "the rest": 30}}, "ground_state": {"method": "r²SCAN", "program": "our DFT code", "energy_above_hull_meV_per_atom": 18, "magnetic_order": "none"}, "notes_on_the_results": {"notes": ["The highest energy at which K 3p holds most of the states is −8.45 eV, and the next band begins 3.15 eV above that.", "The remaining notes are on the crystal's structure and ground state.", "The crystal lies 18 meV per atom above another structure of this formula, one built by analogy with a form of KNaSnF₆, in space group Pna2_1."]}, "run_times": {"this_property": ["Our DFT code, r²SCAN single point with density of states (18 atoms, 75 k-points, 605-point k-mesh for the density of states): 20 s on 16 vCPUs (Intel Xeon)."]}}